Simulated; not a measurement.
{"material": "amorphous Fe₇₃Co₁₅Ta₁₂", "nominal_atomic_percent": {"Co": 15.0, "Fe": 73.0, "Ta": 12.0}, "how_its_cells_were_made": "The learned potential PET-OMat-S 1.0 cooled 4 melts of about 100 atoms (starting temperature 1600 to 1900 K) at 13 to 130 K/ps, with its pressure corrected to DFT's, to 45% of their starting temperature, and then to 300 K in a few ps. VASP, in r²SCAN at one k-point, with collinear spin from a ferromagnetic start, then relaxed each glass's atoms and volume at 0 K. So fast a quench leaves more disorder than a real glass has, and the composition may really crystallise or unmix.", "cell": "Number 1 of 4. One cell's values scatter about the glass's.", "atoms_in_the_cell": {"Co": 14, "Fe": 71, "Ta": 12}, "structure": {"method": "A learned potential's quench, relaxed in r²SCAN by VASP.", "cubic_cell_side_angstrom": 10.691, "positions_angstrom": {"Co": [[0.64, 3.41, 10.27], [8.75, 4.6, 7.75], [8.41, 6.05, 0.64], [2.63, 2.18, 0.01], [5.26, 8.94, 3.9], [2.09, 4.12, 1.36], [1.09, 7.83, 7.22], [1.99, 7.07, 9.34], [6.9, 3.75, 9.94], [7.84, 3.43, 1.33], [3.04, 9.06, 7.78], [10.36, 3.89, 6.07], [2.76, 9.25, 3.58], [4.35, 0.33, 3.06]], "Fe": [[9.74, 6.62, 9.06], [9.35, 2.02, 0.07], [6.49, 1.32, 4.28], [9.28, 10.68, 9.37], [7.17, 9.78, 8.21], [1.86, 2.44, 8.35], [8.07, 5.23, 5.62], [0.64, 5.85, 0.24], [1.8, 9.79, 5.75], [2.24, 1.2, 4.31], [8.8, 7.43, 4.57], [3.23, 2.16, 2.27], [1.44, 5.71, 5.72], [0.67, 4.96, 8.15], [9.55, 8.75, 7.98], [4.51, 3.49, 0.53], [5.44, 8.69, 6.64], [0.69, 7.77, 4.41], [7.76, 2.01, 8.46], [2.29, 10.63, 1.27], [8.18, 3.19, 3.67], [10.49, 10.39, 1.04], [0.3, 1.24, 6.0], [0.98, 9.18, 9.78], [6.55, 10.51, 2.39], [1.8, 3.72, 3.76], [3.68, 5.11, 5.06], [9.97, 6.53, 6.51], [0.7, 1.0, 10.04], [8.86, 1.26, 2.27], [7.19, 5.9, 9.0], [2.8, 0.27, 9.3], [6.52, 3.87, 7.47], [3.09, 1.04, 6.9], [4.96, 10.41, 8.61], [8.88, 0.37, 6.98], [4.24, 10.42, 5.4], [9.17, 9.24, 2.98], [5.98, 9.42, 10.69], [4.38, 6.74, 3.04], [10.47, 2.47, 4.05], [10.14, 2.37, 8.19], [9.82, 8.12, 0.35], [4.49, 0.57, 0.57], [5.77, 2.41, 2.35], [1.95, 3.24, 6.1], [4.12, 2.41, 4.71], [1.81, 6.01, 2.98], [4.01, 4.36, 2.82], [8.06, 5.55, 3.2], [7.8, 8.06, 9.82], [7.63, 7.41, 7.08], [8.81, 0.71, 4.57], [5.28, 7.72, 8.73], [0.72, 10.53, 7.82], [10.05, 9.34, 5.7], [9.28, 4.36, 9.96], [10.25, 5.29, 4.26], [8.35, 2.64, 6.05], [0.77, 1.91, 1.79], [4.18, 3.68, 6.95], [6.26, 6.88, 4.65], [3.07, 5.96, 7.54], [5.56, 6.0, 6.81], [4.36, 8.86, 1.75], [9.99, 6.87, 2.4], [4.91, 5.15, 9.14], [3.51, 8.81, 10.23], [8.24, 9.96, 0.71], [5.81, 7.07, 0.24], [2.7, 4.42, 9.58]], "Ta": [[7.19, 7.91, 2.25], [7.33, 9.44, 5.15], [1.48, 8.19, 1.59], [6.12, 5.11, 1.71], [6.85, 1.27, 0.04], [10.17, 4.15, 1.95], [6.02, 4.03, 4.79], [6.01, 1.26, 6.64], [0.46, 10.48, 3.52], [4.69, 2.35, 9.0], [3.36, 7.64, 5.43], [3.48, 6.21, 0.63]]}}, "density": {"method": "The volume that VASP's r²SCAN gave after the learned potential's quench.", "known_error": "Against 31 measured amorphous metals it was 3% high on average, and its root-mean-square error in a change was 9%.", "g_per_cm3": 9.46}}